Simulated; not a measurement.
{"formula": "MgZnO2", "space_group": "Pna2_1", "property": "infrared spectrum", "method": {"name": "r²SCAN, from the harmonic vibrations at Γ and the Born charges", "program": "dft", "known_error": "In our tests of r²SCAN on 200 measured infrared and Raman lines of 41 crystals, half of the frequencies were within 1.6% and nine in ten within 7%, soft ones worst, but no intensity was compared with a measurement."}, "notes": ["By symmetry, the optical modes are 12A2, seen in Raman spectra alone; and 11A1 + 11B1 + 11B2, seen in both Raman and infrared spectra.", "Only a few kinds of bond are examined in naming a mode's motion, so it may also stretch others.", "The lines are at their harmonic, transverse frequencies. Stability away from Γ wasn't calculated. Intensities are areas, averaged over directions and for a mole of the formula as it's written. A relative one has the largest as 100, and is null where symmetry forbids the line. Brackets give the direction of the field that is absorbed. Only the main shares of the kinetic energy are given.", "The remaining notes are on the crystal's structure and ground state.", "The gap in r²SCAN is typically 20 to 30% too narrow, by our tests."], "values": {"infrared_active_lines": 33, "strongest_line_cm-1": 429, "its_intensity_km_per_mol": 556, "total_intensity_km_per_mol": 1998, "highest_polar_longitudinal_frequency_cm-1": 670, "lines": [{"frequency_cm-1": 108, "symmetry": "B1 (∥ a)", "relative_intensity": 0, "raman_active": true, "kinetic_energy": "Zn 67%, O 19%"}, {"frequency_cm-1": 115, "symmetry": "A1 (∥ c)", "relative_intensity": 0, "raman_active": true, "kinetic_energy": "Zn 82%"}, {"frequency_cm-1": 121, "symmetry": "A2", "relative_intensity": null, "raman_active": true, "kinetic_energy": "Zn 71%, O 17%"}, {"frequency_cm-1": 134, "symmetry": "A2", "relative_intensity": null, "raman_active": true, "kinetic_energy": "Zn 90%"}, {"frequency_cm-1": 154, "symmetry": "B1 (∥ a)", "relative_intensity": 0, "raman_active": true, "kinetic_energy": "Zn 75%"}, {"frequency_cm-1": 155, "symmetry": "B2 (∥ b)", "relative_intensity": 0, "raman_active": true, "kinetic_energy": "Zn 76%"}, {"frequency_cm-1": 158, "symmetry": "A1 (∥ c)", "relative_intensity": 0, "raman_active": true, "kinetic_energy": "Zn 76%"}, {"frequency_cm-1": 183, "symmetry": "B2 (∥ b)", "relative_intensity": 0, "raman_active": true, "kinetic_energy": "Zn 92%"}, {"frequency_cm-1": 189, "symmetry": "A2", "relative_intensity": null, "raman_active": true, "kinetic_energy": "Zn 70%, Mg 16%"}, {"frequency_cm-1": 198, "symmetry": "A1 (∥ c)", "relative_intensity": 0, "raman_active": true, "kinetic_energy": "Mg 55%, O 31%"}, {"frequency_cm-1": 219, "symmetry": "A2", "relative_intensity": null, "raman_active": true, "kinetic_energy": "Mg 55%, O 24%, Zn 21%"}, {"frequency_cm-1": 231, "symmetry": "B1 (∥ a)", "relative_intensity": 4, "raman_active": true, "kinetic_energy": "Zn 40%, Mg 39%, O 21%"}, {"frequency_cm-1": 239, "symmetry": "A1 (∥ c)", "relative_intensity": 4, "raman_active": true, "kinetic_energy": "Mg 41%, Zn 36%, O 23%"}, {"frequency_cm-1": 271, "symmetry": "B2 (∥ b)", "relative_intensity": 2, "raman_active": true, "kinetic_energy": "Mg 40%, Zn 39%, O 21%"}, {"frequency_cm-1": 288, "symmetry": "B1 (∥ a)", "relative_intensity": 0, "raman_active": true, "kinetic_energy": "Mg 44%, O 31%, Zn 25%"}, {"frequency_cm-1": 292, "symmetry": "A2", "relative_intensity": null, "raman_active": true, "kinetic_energy": "Mg 48%, O 31%, Zn 21%"}, {"frequency_cm-1": 340, "symmetry": "B2 (∥ b)", "relative_intensity": 3, "raman_active": true, "kinetic_energy": "Mg 71%, O 17%"}, {"frequency_cm-1": 342, "symmetry": "A1 (∥ c)", "relative_intensity": 2, "raman_active": true, "kinetic_energy": "Mg 59%, O 23%, Zn 19%"}, {"frequency_cm-1": 360, "symmetry": "A2", "relative_intensity": null, "raman_active": true, "kinetic_energy": "Mg 59%, O 35%"}, {"frequency_cm-1": 365, "symmetry": "B1 (∥ a)", "relative_intensity": 0, "raman_active": true, "kinetic_energy": "Mg 51%, O 27%, Zn 22%"}, {"frequency_cm-1": 367, "symmetry": "B2 (∥ b)", "relative_intensity": 3, "raman_active": true, "kinetic_energy": "Mg 55%, O 27%, Zn 18%"}, {"frequency_cm-1": 429, "symmetry": "A1 (∥ c)", "relative_intensity": 100, "raman_active": true, "kinetic_energy": "O 70%, Mg 25%", "motion": "stretches Zn–O"}, {"frequency_cm-1": 433, "symmetry": "A2", "relative_intensity": null, "raman_active": true, "kinetic_energy": "O 81%", "motion": "stretches Zn–O"}, {"frequency_cm-1": 439, "symmetry": "A1 (∥ c)", "relative_intensity": 1, "raman_active": true, "kinetic_energy": "O 88%", "motion": "stretches Zn–O"}, {"frequency_cm-1": 452, "symmetry": "B1 (∥ a)", "relative_intensity": 71, "raman_active": true, "kinetic_energy": "O 77%, Mg 17%", "motion": "stretches Zn–O"}, {"frequency_cm-1": 456, "symmetry": "B2 (∥ b)", "relative_intensity": 54, "raman_active": true, "kinetic_energy": "O 80%", "motion": "stretches Zn–O"}, {"frequency_cm-1": 456, "symmetry": "B1 (∥ a)", "relative_intensity": 0, "raman_active": true, "kinetic_energy": "O 77%, Mg 16%", "motion": "stretches Zn–O"}, {"frequency_cm-1": 466, "symmetry": "A2", "relative_intensity": null, "raman_active": true, "kinetic_energy": "O 80%", "motion": "stretches Zn–O"}, {"frequency_cm-1": 485, "symmetry": "B2 (∥ b)", "relative_intensity": 8, "raman_active": true, "kinetic_energy": "O 91%", "motion": "stretches Mg–O"}, {"frequency_cm-1": 487, "symmetry": "A2", "relative_intensity": null, "raman_active": true, "kinetic_energy": "O 77%, Mg 20%", "motion": "stretches Mg–O and Zn–O"}, {"frequency_cm-1": 492, "symmetry": "A1 (∥ c)", "relative_intensity": 10, "raman_active": true, "kinetic_energy": "O 86%", "motion": "stretches Zn–O and Mg–O"}, {"frequency_cm-1": 496, "symmetry": "B1 (∥ a)", "relative_intensity": 17, "raman_active": true, "kinetic_energy": "O 65%, Mg 33%", "motion": "stretches Mg–O"}, {"frequency_cm-1": 504, "symmetry": "B2 (∥ b)", "relative_intensity": 31, "raman_active": true, "kinetic_energy": "O 77%, Mg 22%", "motion": "stretches Zn–O and Mg–O"}, {"frequency_cm-1": 510, "symmetry": "A1 (∥ c)", "relative_intensity": 0, "raman_active": true, "kinetic_energy": "O 85%", "motion": "stretches Mg–O and Zn–O"}, {"frequency_cm-1": 527, "symmetry": "B2 (∥ b)", "relative_intensity": 0, "raman_active": true, "kinetic_energy": "O 80%, Mg 19%", "motion": "stretches Mg–O and Zn–O"}, {"frequency_cm-1": 532, "symmetry": "A2", "relative_intensity": null, "raman_active": true, "kinetic_energy": "O 76%, Mg 23%", "motion": "stretches Mg–O"}, {"frequency_cm-1": 533, "symmetry": "A1 (∥ c)", "relative_intensity": 6, "raman_active": true, "kinetic_energy": "O 76%, Mg 23%", "motion": "stretches Mg–O"}, {"frequency_cm-1": 538, "symmetry": "B1 (∥ a)", "relative_intensity": 0, "raman_active": true, "kinetic_energy": "O 94%", "motion": "stretches Mg–O"}, {"frequency_cm-1": 539, "symmetry": "B2 (∥ b)", "relative_intensity": 15, "raman_active": true, "kinetic_energy": "O 68%, Mg 32%", "motion": "stretches Mg–O"}, {"frequency_cm-1": 549, "symmetry": "A1 (∥ c)", "relative_intensity": 0, "raman_active": true, "kinetic_energy": "O 65%, Mg 35%", "motion": "stretches Mg–O"}, {"frequency_cm-1": 550, "symmetry": "B1 (∥ a)", "relative_intensity": 16, "raman_active": true, "kinetic_energy": "O 69%, Mg 31%", "motion": "stretches Mg–O"}, {"frequency_cm-1": 554, "symmetry": "A2", "relative_intensity": null, "raman_active": true, "kinetic_energy": "O 76%, Mg 23%", "motion": "stretches Mg–O"}, {"frequency_cm-1": 558, "symmetry": "B2 (∥ b)", "relative_intensity": 0, "raman_active": true, "kinetic_energy": "O 92%", "motion": "stretches Mg–O and Zn–O"}, {"frequency_cm-1": 577, "symmetry": "B1 (∥ a)", "relative_intensity": 8, "raman_active": true, "kinetic_energy": "O 80%, Mg 19%", "motion": "stretches Mg–O"}, {"frequency_cm-1": 578, "symmetry": "A2", "relative_intensity": null, "raman_active": true, "kinetic_energy": "O 79%, Mg 20%", "motion": "stretches Mg–O and Zn–O"}]}, "structure": {"cell": {"a": 5.644, "b": 6.494, "c": 5.154}, "sites": [["Mg", "4a", 0.0863, 0.1249, 0], ["Zn", "4a", 0.0825, 0.6251, -0.0002], ["O", "4a", 0.083, 0.1232, 0.6164], ["O", "4a", 0.0825, 0.6267, 0.6142]], "relaxed_in": "r²SCAN", "starting_structure": "a calculated one from the Alexandria database"}, "ground_state": {"method": "r²SCAN", "program": "dft", "energy_above_hull_meV_per_atom": 52, "magnetic_order": "none"}, "notes_on_the_results": {"notes": ["The Born charges, as means over directions and each element's atoms, are 1.88 for Mg, 2.00 for Zn and −1.94 for O."]}, "run_times": {"this_property": ["r²SCAN DFPT Γ-point phonons, permittivity and Born charges with their ground state (16 atoms, 96 k-points, further k-points of its own for the field's response): 69 s on 16 vCPUs (AMD EPYC)."]}}